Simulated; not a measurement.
{"formula": "Ag2TiF6", "space_group": "P4_2/mnm", "property": "point defect", "of": {"defect": "Al on Ti's site"}, "method": {"name": "r²SCAN supercell at one k-point, searched from several starting structures in PBEsol, relaxed in VASP, given its energies by single points in our DFT code, corrected for its size, and set against HSE06's band edges", "program": "VASP 6.6.1 for the supercells' structures, with our DFT code for their energies, our DFT code for the band edges and the permittivity, and pydefect 0.10.1 for the correction", "known_error": "Twenty-four acceptors' levels were 0.26 eV from measured ones on average, and mostly too deep, and localised holes were up to 0.8 eV too deep; formation energies were 0.5 eV off for Schottky and Frenkel pairs, nearly all in halides, and a like calculation of neutral oxygen vacancies was 0.8 eV off. All those tests but the oxygen vacancies' had VASP's energies for the supercells, and not our DFT code's. The cells weren't relaxed again in our DFT code, which would usually change the energies only slightly. A capture's relaxation and emission peak are more sensitive to that."}, "notes": ["Charges from +1 to −1 were calculated, in a supercell of 72 atoms whose images lie 10.4 Å apart. There, at one mean-value k-point, away from Γ, VASP relaxed eight defect structures with PBEsol, and then, with r²SCAN, the best at each charge that the defect held. A relaxation stops, often at its first step in the second functional, once it is predicted to gain under 4 meV more in the first or 8 meV in the second, and that gain is counted. One that runs out of steps may have up to 50 meV left. The size correction (after Kumagai and Oba) uses a static permittivity of 7.8 to 8.9 by axis.", "The remaining notes are on the crystal's structure and ground state.", "r²SCAN puts Cu's and Ag's filled d levels too high, so such a compound's gap is typically 1 to 2 eV too narrow, and can close."], "caution": "Some of these results are doubtful; see the notes after them.", "structure": {"cell": {"a": 5.188, "c": 10.321}, "sites": [["Ag", "4e", 0, 0, 0.3406], ["Ti", "2a", 0, 0, 0], ["F", "4f", 0.2548, 0.2548, 0], ["F", "8j", 0.3226, 0.3226, 0.3683]], "relaxed_in": "r²SCAN", "starting_structure": "a calculated one from the Alexandria database"}, "values": {"host_band_gap_eV": 4.22, "stable_charges": [0, -1], "further_charges_may_be_stable": true, "transition_levels": [{"charges": "0/-1", "above_valence_band_eV": 1.74, "below_conduction_band_eV": 2.48, "kind": "hole localised at the defect"}], "formation_energy_with_fermi_level_at_valence_band_top_eV": {"0": 0.21, "-1": 1.95}, "formation_energy_with_fermi_level_in_mid_gap_eV": -0.16, "growth_for_these_energies": {"favours_the_defect": "most", "chemical_potentials_from_elements_at_0_K_eV": {"Al": -10.84, "Ti": -12.26}, "in_equilibrium_with": ["solid AgF₂ from the Materials Project", "solid AlF₃ from the Materials Project", "solid Ag₂AlF₅ from Alexandria"]}, "unpaired_electrons": {"0": 1, "-1": 0}, "capture_of_a_carrier": {"charge_before": 0, "captures": "electron", "zero_phonon_line_eV": 2.48, "relaxation_energy_eV": 1.11, "mean_phonon_energy_meV": 50, "huang_rhys_factor": 22.2, "classical_barrier_to_nonradiative_capture_eV": 0.43, "emission_peak_if_radiative_eV": 1.37, "emission_width_at_300_K_eV": 0.64}}, "ground_state": {"method": "r²SCAN", "program": "our DFT code", "energy_above_hull_meV_per_atom": 11, "magnetic_order": "none"}, "notes_on_the_results": {"notes": ["Aligned by the mean electrostatic potential, HSE06's valence-band top lies 1.02 eV below r²SCAN's, and its conduction-band bottom 0.68 eV above r²SCAN's, whose gap is 2.52 eV with the supercell's settings. Unless it is said below, a deep level stays put while those edges move, so its depth changes by that edge's shift.", "The formation energies and levels are from single points in our DFT code with r²SCAN, at the same k-point, on the structures that VASP relaxed: the perfect cell's and the defect's at charges of +1, 0 and −1, and also as the trapped hole distorts it. The elements' energies are our DFT code's too, as the chemical potentials are. The structures, the spins, the orbitals that decide which states count and the relaxation that follows a capture are VASP's. So are r²SCAN's own gap and band edges above, and the energy by which the perfect crystal traps a carrier, which therefore compares only roughly with the energies here.", "At the level (0/−1) the hole is localised on a single Ag (one with 6 F neighbours). Its energy is taken from the orbital that it empties, in the distorted cell with that orbital filled, since r²SCAN would spread it out, and moves with the valence-band top from r²SCAN to HSE06. It isn't known whether the defect can turn positive, since no starting structure put a second hole into the first one's distortion.", "At a charge of −1, it has 6 F at 1.82 Å, where Ti had 6 F at 1.88 Å. At a charge of 0 the defect has the localised hole. 76% of its orbital is on one Ag, with 13% in all on two F nearby. The Ag's 6 bonds to F, of 2.39 to 2.52 Å, change by between −0.27 and +0.11 Å.", "At a charge of 0 the defect can capture an electron from the conduction-band bottom, which frees 2.48 eV. The atoms then move, by 5.5 amu^½ Å in mass-weighted distance, and give 1.11 eV to phonons, so the emission peaks at 1.37 eV. Of that relaxation, 0.32 eV is the correction for the cell's size, mostly for the ions' polarisation beyond it. The motion and its forces are only those within the cell. By the forces that set off that motion, the phonons' mean energy is 50 meV, and so the Huang–Rhys factor is 22. That makes the band 0.55 eV wide at half its height in the cold, and 0.64 eV at 300 K. The two states' parabolas cross 0.43 eV up, which is the classical barrier to capture without light. Any error in HSE06's gap passes into these energies. Stiff modes rule the phonons' mean energy, so the Huang–Rhys factor is a lower bound. The electron is taken from its band's edge, though by this method it first traps itself in this crystal, by 0.77 eV, which would lower the zero-phonon line by as much. In our tests in GaN, this method's emission peaks were 0.15 to 0.9 eV too low.", "By this method a hole also traps itself in the perfect crystal, by 1.09 eV, so no more than the rest of its depth binds it to the defect.", "F₂ is taken as no richer than at 1000 K and 1 bar, and all else is at 0 K. With the Fermi level less than 2.27 eV below the conduction-band bottom its energy is below zero, so it would form until it had pushed the Fermi level back.", "Only the nearest neighbours are listed, so longer bonds may be left out. HSE06 often makes so wide a gap too narrow, by a few tenths of an eV or, in the widest, by over 2 eV, so levels may lie further from one edge or both than is given, and one just inside the true gap may be missed. The edges' error also passes into the formation energies of charged states, and of those with a shallow or localised carrier.", "The remaining notes are on the crystal's structure and ground state.", "The crystal lies 11 meV per atom above another structure of this formula, one built by analogy with a form of Li₂HfF₆, in space group P-31m."]}, "run_times": {"this_property": ["Our DFT code, r²SCAN single point, 2 runs (18 atoms): 8 s (36 k-points) and 12 s (150 k-points) on 4 vCPUs (Intel Xeon).", "Our DFT code, HSE06 single point with band energies (18 atoms, 75 k-points, bands at 1 k-point): 80 s on 16 vCPUs (Intel Xeon).", "Our DFT code, r²SCAN single point with band energies (18 atoms, 64 k-points, bands at 4 k-points): 11 s on 4 vCPUs (Intel Xeon).", "Our DFT code, r²SCAN DFPT Γ-point phonons, permittivity and Born charges with their ground state (18 atoms, 64 k-points, further k-points of its own for the field's response): 52 s on 16 vCPUs (AMD EPYC).", "pydefect, finite-size charge corrections, 17 runs: 2 to 4 s each on 4 vCPUs, summing to 46 s.", "Our DFT code, r²SCAN single point, 5 runs (72 atoms, 1 k-point): from 35 s (charged cell) to 3.0 min (spin-polarised) on 4 vCPUs (Intel Xeon), summing to 7.3 min.", "Our DFT code, r²SCAN single point with band energies (18 atoms, 64 k-points, bands at 14 k-points): 34 s on 4 vCPUs (Intel Xeon).", "Its runs, timed or not, include those on the perfect crystal, and any on an element, but not those behind its hull of competing phases."]}}